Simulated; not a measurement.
{"formula": "BaTi(BO3)2", "space_group": "R-3", "property": "point defect", "of": {"defect": "Si on B's site"}, "method": {"name": "DD-RSH-CAM supercell at one k-point, with the atoms held where r²SCAN left them after a search in PBEsol, and corrected for its size", "program": "Our DFT code for the hybrid's energies, with VASP 6.6.1 for the search and the defect's orbitals, our DFT code for the band gap and the permittivities, and pydefect 0.10.1 for the correction", "known_error": "Seventeen donors' levels were 0.19 eV from measured ones on average, but the six deeper than 0.1 eV were 0.4 off and the worst 1.7. Those checks against measurement, and any on this hybrid's levels in the notes, took its energies from VASP, and weren't repeated with our DFT code's, which are used here."}, "notes": ["Charges from +1 to −1 were calculated, in a supercell of 80 atoms whose images lie 10.1 Å apart. There, at one mean-value k-point, away from Γ, VASP relaxed eleven defect structures with PBEsol, and then, with r²SCAN, the best at each charge that the defect held. A relaxation stops, often at its first step in the second functional, once it is predicted to gain under 4 meV more in the first or 8 meV in the second, and that gain is counted. One that runs out of steps may have up to 50 meV left. The size correction (after Kumagai and Oba) uses a static permittivity of 15.0 to 17.6 by axis.", "Only the nearest neighbours are listed, so longer bonds may be left out.", "The remaining notes are on the crystal's structure and ground state.", "The gap in r²SCAN is typically 20 to 30% too narrow, by our tests."], "caution": "Some of these results are doubtful; see the notes after them.", "values": {"host_band_gap_eV": 6.17, "stable_charges": [1, 0], "further_charges_may_be_stable": true, "transition_levels": [{"charges": "+1/0", "above_valence_band_eV": 4.25, "below_conduction_band_eV": 1.92}]}, "structure": {"cell": {"a": 5.039, "c": 16.418}, "sites": [["Ba", "3a", 0, 0, 0], ["Ti", "3b", 0, 0, 0.5], ["B", "6c", 0, 0, 0.2339], ["O", "18f", 0.0239, 0.4671, 0.9035]], "relaxed_in": "r²SCAN", "starting_structure": "a measured one from the Crystallography Open Database"}, "ground_state": {"method": "r²SCAN", "program": "our DFT code", "energy_above_hull_meV_per_atom": 0, "magnetic_order": "none"}, "notes_on_the_results": {"notes": ["The perfect crystal gains by a distortion that a defect or a carrier set off in another calculation, so it is probably unstable at 0 K, and these numbers are for the undistorted form.", "VASP then ran DD-RSH-CAM on four of the defect's structures and on the perfect cell, with the atoms held. Those are the states that were stable in r²SCAN or might become so, and the hybrid hasn't tested any other charge. The valence-band top is the perfect cell's highest level, moved by r²SCAN's step from its k-point to the true top, and the gap of 6.2 eV is DD-RSH-CAM's by our DFT code. DD-RSH-CAM's share of exact exchange falls from 100% at short range to 26% at long range, which is the inverse of the crystal's electronic permittivity, and is half way between at 0.3 Å. Where a band edge is made of d levels whose shell isn't full, DD-RSH-CAM's gap can be far too wide: by 1 to 3 eV in the monoxides from MnO to NiO (Liu et al., 2020, J. Phys.: Condens. Matter 32, 015502). In our tests it is 0.7 eV too wide in TiO₂, whose shell is empty, and in LiCoO₂, whose cobalt has no moment, it is 6.5 eV where HSE06 gives 4.2. Our DFT code then ran each of VASP's DD-RSH-CAM supercells again, with its own PAW files, starting from VASP's spins, and sought no other spin. The hybrid's energies and forces, the potentials for its size corrections and the perfect cell's levels are all our DFT code's. VASP's runs give only the shapes and heights of the defect's orbitals, which decide whether a state counts, and the atoms' shares of the spin.", "As the Fermi level rises through the gap, the defect's charge goes from +1 to 0. (+1/0) lies 4.25 eV above the valence-band top and 1.92 eV below the conduction-band bottom. No negative state was found to be stable in the gap (but no starting structure put a second electron into the first one's distortion).", "Counting from the valence-band top, the study from r²SCAN's energies, in HSE06's gap of 4.2 eV, has (+1/0) at 3.25 eV. That puts (+1/0) 0.99 eV below HSE06's conduction-band bottom. That study's energy at a charge of 0 isn't plain r²SCAN's, whose self-interaction tends to spread a carrier. The trapped electron's energy is taken from its orbital, as calculated in the same structure without that carrier.", "At a charge of +1, it has 4 O at 1.60 to 1.74 Å, where B had 3 O at 1.37 Å, and lies 0.7 Å off the site, and one O atom has moved 0.9 Å towards the defect's site. At a charge of 0, with one unpaired electron and 98% of the atoms' spin on one Ti, it has 4 O at 1.60 to 1.74 Å, where B had 3 O at 1.37 Å, and lies 0.6 Å off the site, and 2 O atoms have moved 0.7 to 0.9 Å off their sites.", "At a charge of 0, DD-RSH-CAM leaves a force of 0.8 eV/Å, net of any in the perfect cell, on an atom, so that state might gain up to some tenths of an eV by relaxing. With self-interaction taken out, the study in r²SCAN traps an electron 0.99 eV from the conduction-band bottom, at a charge of 0. Methods can differ by half an eV or more on such a carrier, even on one structure."]}, "run_times": {"this_property": ["Our DFT code, r²SCAN DFPT permittivity and Born charges with their ground state (10 atoms, 162 k-points, further k-points of its own for the field's response): 6 s on 16 vCPUs (AMD EPYC).", "Our DFT code, RPA@r²SCAN dielectric matrix at one q-point with its ground state (10 atoms, 4 k-points, 1,080 empty bands, 150 eV screening cutoff): 8 s on 16 vCPUs (AMD EPYC).", "Our DFT code, DD-RSH-CAM single point (10 atoms, 81 k-points): 5.3 min on 16 vCPUs (AMD EPYC).", "Our DFT code, DD-RSH-CAM's screened stand-in single point with band energies (10 atoms, 81 k-points, bands at 1 k-point): 7.5 min on 16 vCPUs (AMD EPYC).", "Our DFT code, r²SCAN single point (10 atoms, 81 k-points): 4 s on 4 vCPUs (Intel Xeon 6975P-C).", "Our DFT code, HSE06 single point with band energies (10 atoms, 81 k-points, bands at 1 k-point): 4.9 min on 16 vCPUs (AMD EPYC).", "Our DFT code, r²SCAN single point with band energies (10 atoms, 196 k-points, bands at 4 k-points): 7 s on 4 vCPUs (AMD EPYC).", "Our DFT code, r²SCAN DFPT Γ-point phonons, permittivity and Born charges with their ground state (10 atoms, 162 k-points, further k-points of its own for the field's response): 4 s on one H100 GPU.", "pydefect, finite-size charge corrections, 22 runs: 2 to 3 s each on 4 vCPUs (AMD EPYC), summing to 53 s.", "Our DFT code, DD-RSH-CAM single point of a supercell, 5 runs (80 atoms, 1 k-point): from 4.0 min to 13 min (spin-polarised) on 4 vCPUs (Intel Xeon), summing to 42 min.", "Its runs, timed or not, include those on the perfect crystal, and the semilocal search for the defect's structures."]}}